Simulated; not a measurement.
{"layers_of": "WCp", "formula": "WC5H5", "series": "Only the coverage changes.", "abbreviations": {"Cp": "cyclopentadienyl, C5H5"}, "face": "tetragonal WSi₂(112)", "about": "Part of a network of reactions for the thermal atomic layer deposition of WSi2 on itself. The slab was cut from the crystal at rev-vdW-DF2's lattice (a = 3.226, c = 7.858 Å), and is 8.4 Å thick, with its lowest 57% of atoms held and Si outermost. In rev-vdW-DF2 it had the lowest surface energy of 19 endings of 9 low-index faces that aren't polar, each in its smallest cell, at chemical potentials midway between those of the film's equilibria with its two neighbouring solids. In rev-vdW-DF2's tests of this slab with Cl, CO and an adatom, a finer k-mesh than the energies' moved an energy of adsorption by up to 0.005 eV (0.3%), a wider cell (where the site was the same) by 0.04 eV (2.4%), and more held layers by 0.09 eV (5.5%), where the percentages are of those energies' mean size. Its outer atoms shift off their symmetric places, in patterns that lie within 0.02 eV a cell of one another. The film is taken to be this form of the crystal, though it may grow in another, or be amorphous.", "method": "Plane-wave PAW DFT in our DFT code. rev-vdW-DF2 made the structures and vibrations, from starts that learned potentials proposed, and r²SCAN+rVV10, optB88-vdW and RPBE are single points on those structures. optB88-vdW is close kin to rev-vdW-DF2, so their agreement shows little. RPBE has no dispersion, so it binds large fragments too weakly, to the slab and to each other. A star marks what is adsorbed. Energies are electronic, with no zero-point energy unless they say so. PET-MAD ran with D3 dispersion. The slab is W24Si60, with its lowest 48 atoms held, in a cell of 1.24 nm² by 27.5 Å, with a dipole correction. Its k-mesh is 2×2 shifted for structures and 3×3 for energies, which are extrapolated from a Gaussian smearing of 0.2 eV. Each energy had a search for lower electronic states. rev-vdW-DF2's also tested for a magnet, and the other methods have spin only where it found one. Each layer is the lowest that was found with every copy whole and touching the slab, and with no atom of the slab over about 1.8 Å from its site. It has to repeat with the cell, so an order that doesn't fit is missed. Copies may not come within bonding distance, of about 1.25 single bonds, except by metal, Si or B atoms, or as bare P. Nothing here tests a layer against breaking up, or against a compound of the film. The cell holds only a few copies, and some counts can't pack evenly in it. So where the binding jumps, and by how much, depends on the cell as well as on the ligand. ", "known_errors": ["Against 9 binding energies of H, O and small molecules on Ru, Rh and Ir, derived from measurements, the mean absolute error was 0.33 eV (29% of the mean size) in rev-vdW-DF2, 0.49 (43%) in r²SCAN+rVV10, 0.33 (29%) in optB88-vdW and 0.29 (25%) in RPBE. In rev-vdW-DF2, all of them were too strong. RPBE's error is mostly that of NH₃ and two alkanes, which it binds too weakly or not at all. In rev-vdW-DF2, 7 differences between them of over 0.2 eV (0.61 on average) were 25% off, and 100% had the right sign. So rev-vdW-DF2 missed our pass mark (0.2 eV and 25%, with differences under 50% off and 85% right in sign). Trends between faces are barely tested. No measured case had a halogen, a precursor or a large ligand, or was on Mo or a compound.", "Against the 7 densest layers seen in vacuum on Ru and Rh, the mean absolute error was 0.10 of a layer (17% of the mean size) in rev-vdW-DF2, 0.14 (23%) in r²SCAN+rVV10, 0.10 (17%) in optB88-vdW and 0.08 (14%) in RPBE. Ours end where one more molecule binds by under 30 kT, partly at assumed temperatures, and Cl's and Br's were 56% and 31% too dense in rev-vdW-DF2, though slow sticking may limit the measured ones. Against 2 measured falls of binding with coverage on Ru, the mean absolute error was 0.18 eV (41% of the mean size) in rev-vdW-DF2, 0.15 (34%) in r²SCAN+rVV10, 0.18 (40%) in optB88-vdW and 0.07 (16%) in RPBE. So rev-vdW-DF2 met our pass mark (20% in the layers, and 0.2 eV and 50% in the falls). No measured case was of a large ligand, or on Mo or a compound.", "For 42 random fragments and faces, a search twice as long from another seed differed by 0.010 eV a copy on average over 216 counts (4% of their mean change with coverage), and 0.24 at worst, where no atom of the slab had moved by over 0.8 Å. Where one had, it was 0.037 eV a copy on average over 69 counts (11% of their mean change with coverage), and 0.23 at worst.", "In 54 random cases with no spin in the narrower cells, VASP's r²SCAN+rVV10 gave the changes in a copy's mean energy with coverage within 0.011 eV of this program's on average (2.4% of their mean size), and 0.05 eV at worst."], "search": "At each count the learned potential PET-MAD began 48 to 96 relaxations, of ordered and random arrangements and of changes to the lowest. Another learned potential also ranked the lowest, with short anneals. DFT relaxed up to 4 of each count, and a lower one may exist.", "reaction": "W(solid) + 5 CH4(g) → W(Cp)* + 7.5 H2(g)", "how_to_read": "A further copy's energy is the mean for those added since the row before. Structures have z from the clean slab's highest atom, and leave out H. Distances between copies leave out H.", "clean_face_in_rev-vdW-DF2": {"sides_Å": [[12.88, 0.0], [-3.26, 9.66]], "repeats_of_its_smallest_cell": 6, "work_function_eV": 4.63, "highest_atoms_Å": "Si 4.67 4.68 -1.62; Si 7.90 1.46 -1.62; Si 11.11 4.68 -1.62; Si 1.46 1.46 -1.62; Si 1.44 7.89 -1.62; Si 7.88 7.90 -1.62; W 7.12 3.92 -1.21; W 10.36 0.70 -1.21; W 0.68 3.92 -1.21; W 3.92 0.70 -1.21; W 3.89 7.14 -1.21; W 10.33 7.14 -1.21; Si 6.29 6.27 -0.50; Si 9.53 3.05 -0.50; Si -0.15 6.27 -0.50; Si 3.09 3.05 -0.50; Si 3.06 9.49 -0.50; Si 9.50 9.49 -0.50; Si 5.70 2.22 0.00; Si 5.67 8.66 0.00; Si 12.14 2.22 0.00; Si -0.76 8.66 0.00; Si 2.47 5.44 0.00; Si 8.91 5.44 0.00"}, "layers": [{"copies": 1, "per_nm²": 0.8, "each_further_copy_eV": {"rev-vdW-DF2": 3.85, "r²SCAN+rVV10": 4.37, "optB88-vdW": 3.91, "RPBE": 5.08, "range": "1.23 eV, 29% of their mean size (0.52 eV without RPBE)", "signs": "agree"}, "in_rev-vdW-DF2": {"copies_by_their_bonds": {"W to 5 Si and 2 W": 1}, "bonds_to_the_slab_Å": {"W–Si": "2.54 to 2.61", "W–W": "3.27"}, "mean_bader_charge_e": 0.23, "work_function_eV": 3.93, "largest_move_of_a_slab_atom_Å": 0.26, "structure_Å": "W 11.04 11.08 0.79; C 12.26 11.38 2.74; C 11.20 12.34 2.72; C 9.96 11.63 2.78; C 10.25 10.23 2.81; C 11.68 10.08 2.80"}}, {"copies": 2, "per_nm²": 1.6, "each_further_copy_eV": {"rev-vdW-DF2": 3.9, "r²SCAN+rVV10": 4.39, "optB88-vdW": 3.93, "RPBE": 5.33, "range": "1.43 eV, 33% of their mean size (0.49 eV without RPBE)", "signs": "agree"}, "mean_of_all_copies_eV": {"rev-vdW-DF2": 3.87, "r²SCAN+rVV10": 4.38, "optB88-vdW": 3.92, "RPBE": 5.2}, "in_rev-vdW-DF2": {"copies_by_their_bonds": {"W to 5 Si and 2 W": 2}, "bonds_to_the_slab_Å": {"W–Si": "2.51 to 2.65", "W–W": "3.23 to 3.32"}, "to_the_nearest_other_copy_Å": "3.41", "mean_bader_charge_e": 0.18, "work_function_eV": 3.57, "largest_move_of_a_slab_atom_Å": 0.38, "structure_Å": "W 10.96 11.03 0.81; C 9.60 11.30 2.69; C 10.02 9.94 2.64; C 11.44 9.90 2.80; C 11.91 11.24 2.92; C 10.77 12.11 2.84; W 4.73 4.72 0.82; C 4.31 5.92 2.77; C 3.98 4.55 3.02; C 5.18 3.78 2.92; C 6.25 4.68 2.60; C 5.72 6.00 2.53"}}, {"copies": 3, "per_nm²": 2.4, "each_further_copy_eV": {"rev-vdW-DF2": 4.03, "r²SCAN+rVV10": 4.58, "optB88-vdW": 4.02, "RPBE": 5.74, "range": "1.72 eV, 37% of their mean size (0.56 eV without RPBE)", "signs": "agree"}, "mean_of_all_copies_eV": {"rev-vdW-DF2": 3.92, "r²SCAN+rVV10": 4.45, "optB88-vdW": 3.96, "RPBE": 5.38}, "in_rev-vdW-DF2": {"copies_by_their_bonds": {"W to 5 Si and 2 W": 3}, "bonds_to_the_slab_Å": {"W–Si": "2.51 to 2.65", "W–W": "3.22 to 3.36"}, "to_the_nearest_other_copy_Å": "3.19 to 3.37", "mean_bader_charge_e": 0.12, "work_function_eV": 3.55, "largest_move_of_a_slab_atom_Å": 0.33, "structure_Å": "W 7.90 7.98 0.81; C 6.94 8.36 2.92; C 7.77 7.21 3.01; C 9.12 7.60 2.76; C 9.13 9.01 2.52; C 7.78 9.48 2.60; W 1.39 7.96 0.78; C 0.20 8.07 2.79; C 1.16 7.02 2.90; C 2.46 7.62 2.80; C 2.30 9.03 2.67; C 0.91 9.31 2.64; W 4.66 4.50 0.82; C 3.84 3.31 2.66; C 5.24 3.03 2.53; C 5.96 4.25 2.71; C 5.01 5.28 2.99; C 3.70 4.70 2.96"}}, {"copies": 4, "per_nm²": 3.2, "each_further_copy_eV": {"rev-vdW-DF2": 4.05, "r²SCAN+rVV10": 4.6, "optB88-vdW": 4.04, "RPBE": 6.02, "range": "1.98 eV, 42% of their mean size (0.56 eV without RPBE)", "signs": "agree"}, "mean_of_all_copies_eV": {"rev-vdW-DF2": 3.96, "r²SCAN+rVV10": 4.48, "optB88-vdW": 3.98, "RPBE": 5.54}, "in_rev-vdW-DF2": {"copies_by_their_bonds": {"W to 5 Si and 2 W": 4}, "bonds_to_the_slab_Å": {"W–Si": "2.51 to 2.67", "W–W": "3.20 to 3.33"}, "to_the_nearest_other_copy_Å": "3.24", "mean_bader_charge_e": 0.09, "work_function_eV": 3.56, "largest_move_of_a_slab_atom_Å": 0.27, "structure_Å": "W 7.87 8.03 0.81; C 6.81 8.50 2.85; C 7.72 7.43 3.07; C 9.04 7.93 2.81; C 8.95 9.30 2.45; C 7.56 9.65 2.46; W 1.43 8.03 0.81; C 0.37 8.50 2.85; C 1.28 7.43 3.07; C 2.60 7.93 2.81; C 2.51 9.30 2.45; C 1.12 9.65 2.46; W 4.67 4.55 0.81; C 3.89 3.49 2.76; C 5.29 3.21 2.63; C 6.00 4.46 2.68; C 5.04 5.50 2.90; C 3.74 4.89 2.94; W 11.10 4.55 0.81; C 10.18 4.89 2.94; C 10.33 3.49 2.76; C 11.73 3.21 2.63; C 12.44 4.46 2.68; C 11.47 5.49 2.90"}}, {"copies": 5, "per_nm²": 4.0, "each_further_copy_eV": {"rev-vdW-DF2": 6.84, "r²SCAN+rVV10": 7.46, "optB88-vdW": 6.78, "RPBE": 8.9, "range": "2.12 eV, 28% of their mean size (0.68 eV without RPBE)", "signs": "agree"}, "mean_of_all_copies_eV": {"rev-vdW-DF2": 4.53, "r²SCAN+rVV10": 5.08, "optB88-vdW": 4.54, "RPBE": 6.21}, "in_rev-vdW-DF2": {"copies_by_their_bonds": {"W to 5 Si and 2 W": 5}, "bonds_to_the_slab_Å": {"W–Si": "2.48 to 2.70", "W–W": "3.16 to 3.42"}, "to_the_nearest_other_copy_Å": "3.05 to 3.20", "mean_bader_charge_e": 0.07, "work_function_eV": 3.78, "largest_move_of_a_slab_atom_Å": 0.31, "structure_Å": "W 7.98 7.73 0.85; C 7.63 6.51 2.87; C 9.01 6.41 2.52; C 9.56 7.73 2.54; C 8.52 8.62 2.94; C 7.33 7.87 3.13; W 1.36 7.86 0.77; C 0.40 7.07 2.77; C 1.77 6.72 2.77; C 2.54 7.92 2.71; C 1.63 9.03 2.72; C 0.31 8.49 2.76; W 7.99 1.54 0.80; C 9.45 1.22 2.56; C 9.34 2.63 2.36; C 7.99 3.00 2.62; C 7.28 1.83 3.03; C 8.17 0.73 2.99; W 1.37 1.65 0.83; C 0.70 3.27 2.44; C 0.11 2.03 2.80; C 1.16 1.12 3.12; C 2.40 1.80 2.94; C 2.10 3.13 2.53; W 4.69 4.70 0.76; C 4.50 4.89 5.05; C 4.90 3.79 4.28; C 5.06 4.23 2.95; C 4.71 5.63 2.90; C 4.39 6.02 4.22"}}, {"copies": 6, "per_nm²": 4.8, "each_further_copy_eV": {"rev-vdW-DF2": 10.66, "r²SCAN+rVV10": 11.46, "optB88-vdW": 10.67, "RPBE": 13.43, "range": "2.77 eV, 24% of their mean size (0.80 eV without RPBE)", "signs": "agree"}, "mean_of_all_copies_eV": {"r²SCAN+rVV10": 6.14, "optB88-vdW": 5.56, "RPBE": 7.42}, "in_rev-vdW-DF2": {"copies_by_their_bonds": {"W to 5 Si and 2 W": 5, "W to 3 Si and 1 W": 1}, "bonds_to_the_slab_Å": {"W–Si": "2.38 to 3.12", "W–W": "2.61 to 3.44"}, "to_the_nearest_other_copy_Å": "2.50 to 2.98", "contacts_of_bonding_length_between_copies": {"C–W": 2, "W–W": 2, "H–W": 1}, "mean_bader_charge_e": 0.02, "work_function_eV": 3.66, "largest_move_of_a_slab_atom_Å": 0.38, "structure_Å": "W 7.91 8.09 0.79; C 9.33 8.30 2.64; C 8.83 9.58 2.27; C 7.42 9.60 2.51; C 7.08 8.35 3.06; C 8.24 7.55 3.15; W 1.28 7.80 0.95; C 1.12 6.31 2.72; C -0.15 6.89 2.48; C -0.10 8.26 2.83; C 1.23 8.57 3.21; C 1.99 7.36 3.13; W 4.68 0.71 1.33; C 6.54 1.22 2.99; C 6.16 1.55 4.37; C 6.64 0.57 5.21; C 7.40 -0.37 4.43; C 7.36 0.04 3.11; W 1.61 1.49 0.74; C 2.27 2.81 2.38; C 2.97 1.66 2.88; C 2.13 1.10 3.93; C 0.91 1.75 3.90; C 0.96 2.75 2.88; W 4.72 4.80 0.81; C 4.72 4.11 3.18; C 6.03 4.36 2.74; C 6.09 5.71 2.35; C 4.81 6.30 2.52; C 3.96 5.28 3.04; W 10.86 4.50 0.88; C 9.55 3.20 2.31; C 10.88 3.08 2.79; C 11.31 4.34 3.27; C 10.26 5.26 3.06; C 9.17 4.56 2.47"}}], "denser_layers": "The search stopped once further copies bound over 3.5 eV more weakly than a lone one on PET-MAD. Beyond 5 in the cell further copies bind over 3.5 eV more weakly than a lone one in rev-vdW-DF2, so those rows are forced packings. A real layer may saturate well before that.", "lower_structures": ["In rev-vdW-DF2, with 6 in the cell, a start in which a copy broke up ended 0.41 eV a cell lower, so that layer is at best metastable."], "whether_the_methods_agree_on_further_copies": {"margin_eV": 0.05, "on_each_member's_sign": {"agree": 6, "disagree": 0}, "on_each_pair's_order": {"agree": 13, "disagree": 0, "too_close_to_tell": 2}}, "run_times": ["a search for a fragment's layers with the learned potential PET-MAD (150 atoms): 3,585 s on 16 vCPUs (AMD EPYC).", "anneals by molecular dynamics, and relaxations with a learned potential, and not DFT, 6 runs (95 to 150 atoms): 49 to 103 s each on one shared H100.", "relaxations with a learned potential, and not DFT, 6 runs (95 to 150 atoms): 1 to 3 s each on one shared H100.", "rev-vdW-DF2 relaxation of a slab in our DFT code, 24 runs (84 to 150 atoms): 26 to 967 s each on 16 vCPUs (AMD EPYC, Intel Xeon).", "rev-vdW-DF2 single point on a slab in our DFT code, with a search for lower electronic states, 8 runs (84 to 150 atoms): 15 to 943 s each on 16 vCPUs (AMD EPYC, Intel Xeon).", "r²SCAN+rVV10 single point on a slab in our DFT code, with a search for lower electronic states, 7 runs (84 to 150 atoms): 90 to 272 s each on 16 vCPUs (AMD EPYC, Intel Xeon).", "optB88-vdW single point on a slab in our DFT code, with a search for lower electronic states, 7 runs (84 to 150 atoms): 30 to 100 s each on 16 vCPUs (AMD EPYC, Intel Xeon).", "RPBE single point on a slab in our DFT code, with a search for lower electronic states, 7 runs (84 to 150 atoms): 39 to 115 s each on 16 vCPUs (AMD EPYC, Intel Xeon)."]}